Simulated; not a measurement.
{"title": "Dissociative adsorption, on bare Co(0001): AlCl₃ monomer dissociates at its bond to Cl", "sort": "dissociative adsorption", "process": "Steps of this sort occur in chemical vapour and atomic layer deposition. These molecules and this surface are one of many combinations that were calculated for comparison, and need not be a working process.", "equation": "AlCl₃ → AlCl₂* + Cl*", "notation": "A star marks what is bound to the surface. AlCl₃ arrives as a monomer. Such compounds can form dimers or chains, and the energies leave out what it takes to part those.", "surface": "bare Co(0001)", "molecules": ["AlCl₃, aluminium trichloride"], "series": [{"series": "on several surfaces: AlCl₃ monomer dissociates at its bond to Cl", "what_changes": "the surface", "here": "bare Co(0001)"}, {"series": "on bare Co(0001): MCl₃ dissociates at its bond to Cl", "what_changes": "the central atom M", "here": "Al (monomer)"}, {"series": "on bare Co(0001): AlL₃ dissociates at its bond to L", "what_changes": "the ligand L", "here": "Cl (monomer)"}], "method": {"slab": "The slab was cut from the bulk crystal, with 4 atomic layers. The lowest 2 are held at the bulk's places. The cell has r²SCAN+rVV10's own lattice constants. For this record DFT relaxed all but the 32 held atoms of the slab's 64 (Co₆₄), in a periodic cell of 9.85 by 9.85 Å at 120° (0.84 nm²) that is 22.5 Å high.", "dft": "Plane-wave PAW DFT in our DFT code, with a cutoff of 510 eV (around which the plane waves fade out), a 3×3 mesh of k-points shifted from Γ by 0.5 and 0.5 of a step, Gaussian smearing of 0.2 eV and a dipole correction. Each gas is one molecule in a box, at the same cutoff. Structures were converged on r²SCAN+rVV10's own forces, to 0.03 eV/Å unless a doubt says otherwise, by our optimiser, in which a learned potential only chooses the next point. Each energy is then a single point with a search for lower electronic states, magnetic ones included. That search keeps the metal's magnetic order.", "search": "Paths were searched with the potential PET-OMat (PET-OMat-S 1.0, learned from PBE with spin), with D3(BJ) added. From 4 choices of reacting atoms it relaxed 209 poses with the bonds half made, tried to climb from 21 of them to saddles, and drove the bonds from 20 other starts, and found 35 paths, repeats included. The choices were of these sorts: over one Co atom; with the molecule's Al brought to a Co atom bonded to nine Co, and its Cl to a Co atom bonded to nine Co. A second learned potential made 144 further searches for saddles and relaxed 200 poses of the adsorbed gas. 7 of the lowest paths were then tried in DFT. The record gives one that runs downhill from the gas if there is one, and otherwise the lowest, preferring those without side reactions. Each saddle has a negative curvature in DFT, and was followed down on both sides. A lower path, or another reaction altogether, may exist. Any barrier between the gas and the path's start wasn't searched for in DFT.", "zero_point_terms": "They are harmonic, from the vibrations of 6 atoms at and around the reacting bonds, with all the others held. Each is for r²SCAN+rVV10's own states, and needn't suit a method whose value is between others.", "warnings": "The optimiser's points go through the program's interface for dynamics, which can warn of a trajectory's energy whenever the search jumps to an unrelated structure. A real change of electronic state at a given structure shows against its single point, and is then listed as a doubt."}, "known_errors": ["This sort of step missed our check against measurements. Against 10 barriers from the gas to the dissociation of H₂, CH₄ and NH₃ on elemental metals, derived from experiments, r²SCAN+rVV10 was off by 0.34 eV on average (55% of their mean size), and too low in 9. Of 24 differences over 0.3 eV between those cases, r²SCAN+rVV10 had the right sign in 24, and was off by 0.26 eV (35%) on average. Most of the references are for a rigid face, where ours relaxes. That of H₂ on Ru is on the way in from the gas, where ours is a later saddle. No precursor was checked.", "In 97 random steps of this kind, searched with one potential, a second search with twice the tries found a path more than 0.1 eV lower, or one with no barrier, in 16, where barriers averaged 0.9 eV. Three slower ones hadn't ended, and neither search can find a mechanism that wasn't among its routes.", "On our structures, mostly of non-metals, VASP's single points repeated 133 of r²SCAN+rVV10's barriers to 0.008 eV on average (1% of their mean size), and 159 reaction energies to 0.012 eV (1%). A finer k-mesh moved such values by under 0.01 eV on average (under 1%), and by 0.17 eV at most.", "Energies are electronic ones, extrapolated to no smearing, with no zero-point, thermal or entropy terms and no spin–orbit coupling. They hold for this slab and coverage, and the slab's size wasn't varied for this case."], "doubts": ["Some of these results are doubtful; see the notes after them."], "reacting_bonds": {"site_and_mechanism": "with the molecule's Al brought to a Co atom bonded to nine Co, and its Cl to a Co atom bonded to nine Co", "bonds_to_break": ["Al65–Cl67"], "pairs_that_the_search_drew_together": ["Al65–Co52", "Cl67–Co64"]}, "outcome": "One saddle was found on the path.", "values": [{"quantity": "barrier, for a later part of the step", "definition": "The energy of the saddle less that of the path's start.", "eV": null, "withheld_because": ["The barrier counts from a state in which the step's bond has already parted, so it's a later move's."]}, {"quantity": "saddle's energy from the gas, for a later part of the step", "definition": "The energy of the saddle less that of the reactants apart. It's negative where the saddle lies below the gas's level.", "eV": {"r²SCAN+rVV10": -2.19, "rev-vdW-DF2": -1.88, "RPBE": -0.61}, "zero_point_term_to_add_eV": {"r²SCAN+rVV10": 0.0}}, {"quantity": "reverse barrier, for a part of the step, with further reactions", "definition": "The energy of the saddle less that of the path's end. It isn't that of the equation as written, since other bonds have changed too (in the path's end, Co51–Al65, Co56–Al65, Co58–Cl68, Co59–Cl68 and Co63–Cl68 formed, and Al65–Cl68 parted).", "eV": {"r²SCAN+rVV10": 0.27, "rev-vdW-DF2": 0.3, "RPBE": 0.25}, "agreement": "The slab's 2 methods with dispersion span 0.03 eV, or 11% of r²SCAN+rVV10's value.", "zero_point_term_to_add_eV": {"r²SCAN+rVV10": -0.01}}, {"quantity": "adsorption energy", "definition": "The energy of the adsorbed complex less that of the reactants apart. It's negative where the gas binds, before it reacts. Only places near the reacting sites were searched.", "eV": {"r²SCAN+rVV10": -2.1, "rev-vdW-DF2": -1.78, "RPBE": -0.58}, "zero_point_term_to_add_eV": {"r²SCAN+rVV10": -0.01}}, {"quantity": "reaction energy, with further reactions", "definition": "The energy of the path's end less that of the reactants apart. It's negative where the step releases energy. The product is the minimum in which this path ends, and may not be the lowest. It isn't that of the equation as written, since other bonds have changed too (in the path's end, Co51–Al65, Co56–Al65, Co58–Cl68, Co59–Cl68 and Co63–Cl68 formed, and Al65–Cl68 parted).", "eV": {"r²SCAN+rVV10": -2.46, "rev-vdW-DF2": -2.19, "RPBE": -0.86}, "zero_point_term_to_add_eV": {"r²SCAN+rVV10": 0.0}}, {"quantity": "reaction energy to the lowest product found", "definition": "The same equation's energy, to the lowest product of a separate search over sites and conformers, which a learned potential proposed and DFT relaxed. No path to that product was calculated. This case's series take this value. Its route or site, before it relaxed: with the molecule's Al brought to a Co atom bonded to nine Co, and its Cl to a Co atom bonded to nine Co. In it Al65 is bonded to Cl68, Co53, Cl66, Co54 and Co49; Cl67 is bonded to Co60, Co61 and Co64.", "eV": {"r²SCAN+rVV10": -2.28, "rev-vdW-DF2": -1.92, "RPBE": -0.65}}], "notes": ["In the potential, 3 of the 35 paths that were found reached the product with no saddle.", "No rate is given, since the barrier or the vibrations that were calculated don't support one."], "states": {"about": "All of these are r²SCAN+rVV10's, unless a key names another method. An atom's number is its place in the cell, and a bonded neighbour is any atom within about 1.3 times the sum of the covalent radii, which at a saddle can be a mere contact. Energies count from the surface before the step, with any arriving gas far away. An imaginary wavenumber is from DFT's curvature along a direction that the optimiser's model gave, so its size is a lower limit. Atoms' moments are Hirshfeld's. Where a molecule has no bound empty level, its LUMO is a state of its box. A d band's centre is taken from 10 eV below the Fermi level to 5 eV above. The dipole is the whole cell's, and is positive where its positive end is on top.", "in_order": [{"state": "the surface before the step", "is": "a minimum", "bonded_neighbours_Å": {"Co52": "9 Co at 2.39 to 2.46", "Co64": "9 Co at 2.39 to 2.46"}, "bader_charges_e": {"Co52": -0.02, "Co64": -0.02}, "moments_muB": {"cell": 114.57, "Co52": 1.8, "Co64": 1.8}, "work_function_eV": 5.11, "d_band_centres_from_the_fermi_level_eV": {"Co52": -1.72, "Co64": -1.72}, "cell's_moment_by_method_muB": {"r²SCAN+rVV10": 114.6, "rev-vdW-DF2": 106.6, "RPBE": 107.5}, "dipole_e_Å": 0.02}, {"state": "the arriving gas", "is": "a molecule of AlCl₃", "lengths_Å": {"Al65–Cl67": 2.07}, "bonded_neighbours_Å": {"Al65": "Cl67 2.07, Cl68 2.07, Cl66 2.07", "Cl67": "Al65 2.07"}, "bader_charges_e": {"Al65": 2.44, "Cl67": -0.81}, "homo_lumo_gap_eV": {"r²SCAN+rVV10": 6.51}}, {"state": "the adsorbed complex", "is": "a minimum off the path, the lowest that was found with the gas whole, which may lie at another site", "energy_eV": -2.1, "lengths_Å": {"Al65–Cl67": 2.34, "Al65–Co64": 2.47, "Al65–Co52": 2.48}, "bonded_neighbours_Å": {"Co52": "9 Co at 2.40 to 2.52, Cl66 2.46, Al65 2.48", "Co64": "9 Co at 2.39 to 2.52, Cl67 2.46, Al65 2.47", "Al65": "Cl68 2.09, Cl66 2.34, Cl67 2.34, Co64 2.47, Co52 2.48, Co63 2.57", "Cl67": "Al65 2.34, Co64 2.46, Co61 2.59"}, "bader_charges_e": {"Co52": -0.12, "Co64": -0.12, "Al65": 2.09, "Cl67": -0.71, "sum over the atoms from the gas": -0.15}, "moments_muB": {"cell": 114.84, "Co52": 1.65, "Co64": 1.65, "Al65": -0.07, "Cl67": 0.04}, "work_function_eV": 5.42, "dipole_e_Å": -0.12, "other_bonds_since_the_reactants": "Co52–Cl66, Co53–Cl66, Co61–Cl67, Co63–Al65 and Co64–Al65 formed"}, {"state": "the path's start", "is": "a minimum", "energy_eV": -2.22, "lengths_Å": {"Al65–Cl67": 3.2, "Al65–Co52": 2.34, "Cl67–Co64": 2.38}, "bonded_neighbours_Å": {"Co52": "Al65 2.34, 9 Co at 2.36 to 2.52", "Co64": "Cl67 2.38, 9 Co at 2.43 to 2.54, Al65 2.63", "Al65": "Cl66 2.09, Cl68 2.21, Co52 2.34, Co63 2.61, Co64 2.63", "Cl67": "Co60 2.33, Co61 2.35, Co64 2.38"}, "bader_charges_e": {"Co52": -0.68, "Co64": -0.01, "Al65": 2.12, "Cl67": -0.57, "sum over the atoms from the gas": -0.03}, "moments_muB": {"cell": 114.84, "Co52": 1.54, "Co64": 1.72, "Al65": -0.09, "Cl67": 0.09}, "work_function_eV": 5.49, "dipole_e_Å": -0.16, "other_bonds_since_the_reactants": "Co60–Cl67, Co61–Cl67, Co63–Al65, Co63–Cl68 and Co64–Al65 formed"}, {"state": "the saddle", "is": "a saddle", "energy_eV": -2.19, "lengths_Å": {"Al65–Cl67": 3.1, "Al65–Co52": 2.39, "Cl67–Co64": 2.38}, "imaginary_wavenumber_per_cm": 27, "bonded_neighbours_Å": {"Co52": "Al65 2.39, 9 Co at 2.39 to 2.50", "Co64": "Cl67 2.38, 9 Co at 2.42 to 2.54, Al65 2.55", "Al65": "Cl66 2.09, Cl68 2.31, Co52 2.39, Co63 2.49, Co64 2.55", "Cl67": "Co60 2.34, Co61 2.36, Co64 2.38"}, "bader_charges_e": {"Co52": -0.49, "Co64": -0.05, "Al65": 1.99, "Cl67": -0.57, "sum over the atoms from the gas": -0.13}, "moments_muB": {"cell": 114.86, "Co52": 1.59, "Co64": 1.68, "Al65": -0.09, "Cl67": 0.08}, "work_function_eV": 5.38, "dipole_e_Å": -0.11, "other_bonds_since_the_reactants": "Co60–Cl67, Co61–Cl67, Co63–Al65 and Co63–Cl68 formed"}, {"state": "the path's end", "is": "a minimum", "energy_eV": -2.46, "lengths_Å": {"Al65–Cl67": 4.99, "Al65–Co52": 2.36, "Cl67–Co64": 2.34}, "bonded_neighbours_Å": {"Co52": "Al65 2.36, 9 Co at 2.37 to 2.51", "Co64": "Cl67 2.34, 9 Co at 2.39 to 2.56", "Al65": "Cl66 2.08, Co52 2.36, Co51 2.38, Co56 2.49", "Cl67": "Co61 2.33, Co60 2.33, Co64 2.34"}, "bader_charges_e": {"Co52": -0.44, "Co64": 0.17, "Al65": 1.77, "Cl67": -0.55, "sum over the atoms from the gas": -0.16}, "moments_muB": {"cell": 114.9, "Co52": 1.6, "Co64": 1.85, "Al65": -0.13, "Cl67": 0.1}, "work_function_eV": 5.32, "dipole_e_Å": -0.08, "other_bonds_since_the_reactants": "Co51–Al65, Co56–Al65, Co58–Cl68, Co59–Cl68, Co60–Cl67, Co61–Cl67 and Co63–Cl68 formed, and Al65–Cl68 parted"}]}, "structures": {"about": "Positions in Å of the reacting groups and the atoms that hold them, with the vacuum along +z. The slab is periodic in its plane, so two bonded atoms may be printed a cell apart. The minima and saddles are r²SCAN+rVV10's.", "the path's start": "Co51 -1.24 4.99 12.00; Co52 -2.45 7.12 11.93; Co56 -0.02 7.11 11.98; Co58 -4.94 2.83 11.98; Co59 -6.18 4.96 11.96; Co60 -7.43 7.09 12.05; Co61 -6.16 9.28 12.06; Co63 -3.71 4.95 12.10; Co64 -4.88 7.11 12.07; Al65 -3.26 6.60 14.07; Cl66 -2.84 7.69 15.80; Cl67 -6.21 7.82 13.91; Cl68 -4.00 4.58 14.58", "the saddle": "Co51 -1.25 4.99 12.01; Co52 -2.46 7.11 11.97; Co56 -0.02 7.11 11.98; Co58 -4.93 2.84 12.01; Co59 -6.17 4.96 12.00; Co60 -7.43 7.09 12.05; Co61 -6.16 9.29 12.06; Co63 -3.70 4.94 12.04; Co64 -4.89 7.14 12.05; Al65 -3.46 6.42 14.03; Cl66 -3.00 7.11 15.95; Cl67 -6.22 7.82 13.91; Cl68 -4.67 4.47 14.30", "the path's end": "Co51 -1.23 4.95 11.98; Co52 -2.49 7.13 11.96; Co56 -0.01 7.10 12.01; Co58 -4.91 2.83 12.06; Co59 -6.17 4.95 12.04; Co60 -7.44 7.09 12.05; Co61 -6.17 9.29 12.05; Co63 -3.66 4.99 12.14; Co64 -4.88 7.13 12.05; Al65 -1.42 6.32 13.91; Cl66 -1.45 6.33 15.99; Cl67 -6.18 7.84 13.87; Cl68 -4.99 4.23 13.92"}, "notes_on_the_results": {"doubts": ["At the path's start Al65–Cl67 parted already. No saddle was located for that, and one may lie higher.", "By the path's end, Co51–Al65, Co56–Al65, Co58–Cl68, Co59–Cl68 and Co63–Cl68 formed, and Al65–Cl68 parted too. The equation doesn't show that, and the energies include it.", "One of the potential's lowest adsorbed complexes reacted as DFT relaxed it, by this step or another, so there may be a way with no barrier, or a deeper well before the saddle.", "At the saddle none of the step's own bonds is clearly forming or breaking: each is either well beyond a bond's length or little changed by the unstable mode, in which Cl68 moves most. So it's either a very loose saddle or that of another motion on the way, such as a group's turning. Values that rest on it are this path's, and a better path may lie lower.", "The barrier counts from the path's start, in which a bond has already changed, and which lies 0.12 eV below the whole adsorbed gas."]}, "run_times": ["search for the step's paths with the learned potential PET-OMat and D3(BJ) (68 atoms): 534 s on 16 vCPUs (AMD EPYC).", "first guesses at the step's saddles with the learned potential PET-OMat and D3(BJ) (68 atoms): 114 s on 16 vCPUs (Intel Xeon).", "searches for saddles and their ends with a learned potential, and not DFT, 3 runs (68 atoms): 8 to 41 s each on one shared H100.", "turning groups about their bonds, with no energies: 3 s on 4 vCPUs (AMD EPYC).", "relaxations with a learned potential, and not DFT, 2 runs (68 atoms): 18 to 34 s each on one shared H100.", "checks of the proposed structures with the learned potential PET-OMat and D3(BJ), 2 runs (68 atoms): 29 to 51 s each on 8 vCPUs (Intel Xeon).", "r²SCAN+rVV10 relaxation in our DFT code, with the learned potential PET-OMat choosing the steps, 9 runs (64 to 68 atoms): 402 to 2,688 s each on 16 vCPUs (AMD EPYC, Intel Xeon).", "r²SCAN+rVV10 single point in our DFT code, with a search for lower electronic states, 12 runs (64 to 68 atoms): 216 to 939 s each on 16 vCPUs (AMD EPYC, Intel Xeon).", "r²SCAN+rVV10 relaxation of a molecule in our DFT code, with the learned potential PET-MAD choosing the steps (4 atoms): 19 s on 8 vCPUs (AMD EPYC).", "r²SCAN+rVV10 single point of a molecule in our DFT code, with a search for lower electronic states (4 atoms): 19 s on 8 vCPUs (AMD EPYC).", "r²SCAN+rVV10 search for saddles and their ends in our DFT code, with the learned potential PET-OMat choosing the steps (68 atoms): 9,163 s on 16 vCPUs (AMD EPYC).", "search for the lowest product with the learned potential PET-OMat and D3(BJ) (68 atoms): 156 s on 16 vCPUs (AMD EPYC).", "rev-vdW-DF2 single point in our DFT code, with a search for lower electronic states, 3 runs (64 to 68 atoms): 222 to 353 s each on 16 vCPUs (AMD EPYC, Intel Xeon).", "RPBE single point in our DFT code, with a search for lower electronic states, 3 runs (64 to 68 atoms): 185 to 241 s each on 16 vCPUs (AMD EPYC, Intel Xeon).", "rev-vdW-DF2 single point of a molecule in our DFT code, with a search for lower electronic states (4 atoms): 13 s on 8 vCPUs (AMD EPYC).", "RPBE single point of a molecule in our DFT code, with a search for lower electronic states (4 atoms): 10 s on 8 vCPUs (AMD EPYC).", "rev-vdW-DF2 single points on 3 structures in our DFT code, with a search for lower electronic states (68 atoms): 523 s on 16 vCPUs (AMD EPYC).", "RPBE single points on 3 structures in our DFT code, with a search for lower electronic states (68 atoms): 1,620 s on 16 vCPUs (Intel Xeon).", "r²SCAN+rVV10 force constants by finite differences in our DFT code, 5 runs (64 to 68 atoms): 886 to 2,863 s each on 16 vCPUs (AMD EPYC, Intel Xeon).", "r²SCAN+rVV10 force constants by finite differences in our DFT code (4 atoms): 55 s on 8 vCPUs (AMD EPYC)."]}